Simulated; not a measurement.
{"formula": "ScMo2Al", "space_group": "P4mm", "property": "plasma frequency and Fermi velocity", "method": {"name": "r²SCAN", "program": "The DFT code and BoltzTraP2 26.3.1", "known_error": "In our tests on 28 metals, its plasma frequencies missed the measured ones by 13% in the median and were mostly too high, most of all in the magnets Fe and FeSn, at 1.7 and 2.6 times the measured."}, "notes": ["BoltzTraP2 interpolated the bands from 664 irreducible k-points. The sums over the Fermi surface are at 300 K, without spin–orbit coupling. The plasma frequency is Drude's, unscreened. All electrons are taken to have one mean free path λ, which isn't calculated. Correlations that make electrons heavier are left out."], "structure": {"cell": {"a": 3.233, "c": 6.499}, "sites": [["Sc", "1a", 0, 0, 0], ["Mo", "1a", 0, 0, 0.4788], ["Mo", "1b", 0.5, 0.5, 0.2654], ["Al", "1b", 0.5, 0.5, 0.7106]], "relaxed_in": "r²SCAN", "starting_structure": "a calculated one from the Alexandria database"}, "values": {"plasma_frequency_eV": 3.23, "rms_fermi_velocity_1e5_m_per_s": 4.41, "resistivity_times_mean_free_path_1e-16_ohm_m2": 21.3, "lowest_plasma_frequency_eV": 1.96, "highest_plasma_frequency_eV": 3.7, "resistivity_times_mean_free_path_along_best_axis_1e-16_ohm_m2": 16.3, "resistivity_times_mean_free_path_along_worst_axis_1e-16_ohm_m2": 55.3}, "ground_state": {"method": "r²SCAN", "program": "dft", "energy_above_hull_meV_per_atom": 56, "magnetic_order": "none"}, "notes_on_the_results": {"notes": ["The plasma frequency is 3.70 eV in the ab plane and 1.96 along c, with a root mean square of 3.23. On their own k-mesh, these sums have 0.35 states per eV and atom at the Fermi level.", "The resistivity times λ is 16.3 × 10⁻¹⁶ Ω m² in the ab plane and 55.3 along c, with a harmonic mean of 21.3."]}, "run_times": {"this_property": ["r²SCAN single point with band energies, 5 runs (4 atoms, 648 k-points): from 8 s (bands at 108 k-points) to 13 s (bands at 664 k-points) on 4 vCPUs (AMD EPYC), summing to 50 s.", "BoltzTraP2, band interpolation and Boltzmann transport, 3 runs (4 atoms, 4 bands): from 4 s (108 irreducible k-points) to 7 s (664 irreducible k-points) on 4 vCPUs (Intel Xeon), summing to 16 s.", "Together these used 4.4 vCPU-minutes."]}}